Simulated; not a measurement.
{"formula": "SbSI", "space_group": "Pnma", "property": "relaxed structure and formation energy", "method": {"name": "r²SCAN+rVV10", "program": "our DFT code"}, "notes": ["A learned potential took the relaxation's first steps, and DFT finished it. No distortion of lower symmetry was looked for, except any that an order of spins or orbitals brings, so the crystal may be unstable against one.", "The values with spin–orbit coupling rest on a further run, with no atom moved. All the others leave it out. In our tests on six compounds, our DFT code and VASP differed by 0.01 eV per atom on average in the coupling's effect on the formation energy.", "The hull is built from a list of measured and predicted phases of these elements, in the same method. Most of those were relaxed by a learned potential and then loosely by DFT, which in a few left the potential's cell as it was.", "The gap in r²SCAN+rVV10 is typically 20 to 30% too narrow, by our tests.", "With spin–orbit coupling a gap in r²SCAN+rVV10 is usually too narrow, so it needn't be nearer the real one than the gap without."], "caution": "Some of these results are doubtful; see the notes after them.", "structure": {"cell": {"a": 10.133, "b": 4.073, "c": 9.502}, "sites": [["Sb", "4c", 0.1377, 0.25, 0.0814], ["S", "4c", 0.0247, 0.25, 0.8486], ["I", "4c", 0.1668, 0.25, 0.4488]], "relaxed_in": "r²SCAN+rVV10", "before_relaxation": {"source": "a calculated one from the Materials Project", "space_group": "Pnma", "cell": {"a": 10.428, "b": 4.106, "c": 9.703}, "sites": [["Sb", "4c", 0.1357, 0.25, 0.0761], ["S", "4c", 0.0211, 0.25, 0.8521], ["I", "4c", 0.1747, 0.25, 0.4483]]}}, "values": {"formation_energy_eV_per_atom": -0.342, "energy_above_hull_meV_per_atom": 37, "cohesive_energy_eV_per_atom": 2.78, "band_gap_eV": 1.67, "gap_is_direct": false, "least_direct_gap_eV": 1.85, "density_g_per_cm3": 4.75, "volume_Å3_per_atom": 32.68, "magnetic_order": "none", "formation_energy_with_spin_orbit_eV_per_atom": -0.328, "band_gap_with_spin_orbit_eV": 1.47, "least_direct_gap_with_spin_orbit_eV": 1.66, "dimensions_of_bonding": 3, "is_polar": false, "nearest_neighbours_Å": {"Sb–S": 2.49, "Sb–I": 3.11}, "neighbours": {"Sb": "3 S (1 at 2.49 and 2 at 2.70 Å) and 3 I (2 at 3.11 and 1 at 3.50 Å)", "S": "3 Sb (1 at 2.49 and 2 at 2.70 Å)", "I": "3 Sb (2 at 3.11 and 1 at 3.50 Å, the nearest two 82° apart)"}, "shortest_distances_of_other_pairs_Å": {"Sb–Sb": 3.79}, "lowest_mixture_of_other_formulas": [{"formula": "Sb2S3", "space_group": "Pnma", "share_of_atoms": 0.556, "formation_energy_eV_per_atom": -0.319, "structure_is_from": "the Materials Project"}, {"formula": "SbI3", "space_group": "R-3", "share_of_atoms": 0.444, "formation_energy_eV_per_atom": -0.367, "structure_is_from": "the Materials Project"}], "energy_above_that_mixture_meV_per_atom": -2}, "measured": ["Measured: band gap 1.88 eV.", "Measured: band gap 1.89 eV (paraelectric orthorhombic Pnma, single crystal, 300 K, optical absorption spectroscopy).", "Measured: density 5.33 g/cm³ (308 K, X-ray).", "Measured on SbSI (phase not stated): formation enthalpy -25.4 kcal/mol (vapour pressure measurement).", "Measured: optical gap 1.95 eV (paraelectric, 300 K, optical absorption edge).", "Measured: smallest direct gap 1.88 eV (paraelectric, along c, 298 K, E parallel to c, absorption edge).", "Measured: volume 29.73 Å³/atom (diffraction).", "Measured: volume 29.49 Å³/atom (diffraction)."], "notes_on_the_results": {"notes": ["In a separate calculation of its elastic constants at 0 K, a strain lowered the structure's energy, so it came out mechanically unstable. These values are for it undistorted.", "Through its 3 S and 3 I, Sb shares edges with 4 Sb, and corners with 4 Sb (Sb–I–Sb 117°).", "The formation energy is relative to rhombohedral Sb, orthorhombic S₈ and solid I₂.", "The crystal lies 37 meV per atom above another structure of this formula, a measured one (COD 1537520) in space group Pnma too, whose strongest bonds, judged by their lengths, form chains. That structure has a formation energy of −0.379 eV per atom and 30.0 Å³ per atom, and is listed with 12 atoms in its primitive cell. On its own mesh of k-points, that structure's gap is 1.9 eV in r²SCAN+rVV10.", "No moments survive from a start with parallel spins.", "The band gap is indirect, from a point near k = (0, 0.12, 0.23) to the zone-boundary point k = (0.5, 0, 0.5). The least direct gap lies at a point near k = (0.28, 0, 0.24). Here k is in the reciprocal axes of the conventional cell."], "on_the_method": {"known_error": "On compounds with a large volume per atom in our tests, it missed measured formation enthalpies by 0.06 eV per atom and volumes by 1.7% on average. Its competing phases and elements may have used any of our builds. Put on one zero, their energies agreed within 0.13 meV per atom in nine of ten, but about one magnetic run in fifty ended in another state."}}, "run_times": {"relaxation_and_ground_state": ["The learned potential PET-MAD, first guess at the structure, which DFT may not use (12 atoms): 10 s on 4 vCPUs (Intel Xeon).", "Our DFT code, r²SCAN+rVV10 single point, 2 runs (12 atoms): 7 s (16 k-points) and 13 s (24 k-points, spin-polarised) on 4 vCPUs (AMD EPYC).", "Our DFT code, r²SCAN+rVV10 relaxation (12 atoms, 24 k-points, 8 steps): 37 s on 4 vCPUs (Intel Xeon).", "Our DFT code, r²SCAN+rVV10 relaxation (12 atoms, 108 k-points, 2 steps): 9 s on 16 vCPUs (AMD EPYC).", "Our DFT code, r²SCAN+rVV10 single point with band energies, 3 runs (12 atoms, 24 k-points): from 6 s (bands at 32 k-points) to 10 s (bands at 64 k-points) on 16 vCPUs (AMD EPYC), summing to 23 s.", "Our DFT code, r²SCAN+rVV10 single point with band energies (12 atoms, 24 k-points, bands at 10 k-points): 11 s on 4 vCPUs (AMD EPYC).", "Our DFT code, r²SCAN+rVV10+SOC single point with band energies, 2 runs (12 atoms, 16 k-points): 7 s (bands at 16 k-points) and 15 s (with a search for the band edges over many further k-points) on 16 vCPUs (AMD EPYC).", "Together these used 20 vCPU-minutes."]}}